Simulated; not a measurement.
{"formula": "FePd8In2", "space_group": "Immm", "property": "Bader charges", "method": {"name": "r²SCAN, with Bader's analysis of the density", "program": "our DFT code", "known_error": "In our tests on over 100 crystals, our DFT code's and VASP's mean charges of an element differed by 0.01 e in the median, and by about 0.3 e at most, in perchlorates, where our DFT code's match a calculation with all the electrons."}, "notes": ["Sites are numbered by element in the order of the structure's list, and are given only where an element's atoms differ by 0.05 e or more.", "A Bader charge is not an oxidation state: in a salt it's usually smaller, and in an alloy it also counts how the atoms share the space.", "Our own script averages the atoms' charges, and gives any maximum of the density on a bond between two like atoms of a non-metal or metalloid to those atoms.", "Electrons between the atoms, as in an electride, count as an atom's unless the density has a maximum there.", "The remaining notes are on the crystal's structure and ground state.", "r²SCAN puts the magnetic metals Cr, Fe and Co too low in energy beside many of their compounds, so one that has been made can seem unstable, most of all where that element is among its competing phases.", "r²SCAN can give a metal moments that are too large, or that the real one lacks, and can choose the wrong order."], "caution": "The crystal's structure or ground state is in some doubt; see the notes after the results.", "structure": {"cell": {"a": 3.99, "b": 7.593, "c": 11.86}, "sites": [["Fe", "2a", 0, 0, 0], ["Pd", "4h", 0, 0.2526, 0.5], ["Pd", "4j", 0.5, 0, 0.1631], ["Pd", "8l", 0, 0.2497, 0.1625], ["In", "4i", 0, 0, 0.3376]], "relaxed_in": "r²SCAN", "starting_structure": "a calculated one from the Alexandria database"}, "values": {"mean_charges_e": {"Fe": 0.85, "Pd": -0.3, "In": 0.78}, "charges_of_unlike_sites_e": {"Pd1": -0.33, "Pd2": -0.26, "Pd3": -0.31}, "mean_basin_volumes_Å3": {"Fe": 11.0, "Pd": 17.1, "In": 16.1}}, "ground_state": {"method": "r²SCAN", "program": "our DFT code", "energy_above_hull_meV_per_atom": 91, "magnetic_order": "antiferromagnetic", "kind_of_order_is_decided_in_this_method": false}, "notes_on_the_results": {"notes": ["The remaining notes are on the crystal's structure and ground state.", "The magnetic order is undecided, since the lowest states are too close to rank with confidence."]}, "run_times": {"this_property": ["Our DFT code, r²SCAN single point with Bader charges (22 atoms, 270 k-points, spin-polarised): 2.1 min on 16 vCPUs (Intel Xeon)."]}}